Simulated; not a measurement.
{"property": "hyperfine couplings of a paramagnetic defect, as ESR and ENDOR would see them", "host": "bixbyite Y₂O₃", "formula": "Y2O3", "defect": "Ge on a site of Y next to a vacancy of O", "symbol": "Ge_Y–v_O", "charge": -2, "spin_S": "1/2", "lies_on": "site 2 of Y's 2 kinds (6 O at a mean 2.28 Å in the crystal)", "method": "Every coupling is calculated by DFT, and not measured, in the plane-wave PAW program VASP 6.6.1 (a patched build), with the tensors as in Szász, Hornos, Marsman and Gali (Phys. Rev. B 88, 075202). Each is under its method's name: the screened hybrid HSE06; DD-PBE0, an unscreened hybrid with a share of 1/ε∞ = 0.267 of exact exchange (with ε∞ from r²SCAN in our DFT code); the meta-GGA r²SCAN; or the GGA PBEsol. With less exact exchange a trapped carrier tends to spread further. The cell has 160 sites, on r²SCAN's lattice from our DFT code, with the Γ point alone, a cutoff of 400 eV and the PAW files Ge_d_GW, O and Y_sv. The starting structure and the spin came from an earlier search over sites, shapes and spins, in r²SCAN and HSE06 in our DFT code. HSE06 relaxed it at that spin, aiming at forces under 0.05 eV/Å. Each method was then made self-consistent at that one structure and spin, from HSE06's orbitals. The contact term includes VASP's perturbative term for the core's polarisation at O, which VASP finds with a GGA's potential in every method. It leaves out the frozen core's polarisation at Ge and Y. The calculation is scalar-relativistic, with no spin–orbit coupling, and so has no g shift and no orbital term. It has no vibrations either. Nuclear spins, moments and abundances are from EasySpin's table, after Stone (IAEA INDC(NDS)-0658 and 0650).", "lab_check": "For nuclei other than transition-metal guests' own, the method passed its check against 73 measured couplings of 45 centres: HSE06's median error in a coupling's size was 7%, with 65 within 30%. DD-PBE0's was 7%, r²SCAN's 10% and PBEsol's 19%. HSE06's median error in 16 measured quadrupole couplings' sizes was 8%, and 58 of 71 centres had the point group of their source's model. Signs weren't checked, and many of the measured values were read from abstracts or from others' tables. Another 8 measured centres have no finished calculation.", "known_error": "In tests in HSE06 on a few centres, the largest coupling of the atom with the most spin changed by up to 7% in a cell twice as large (5 centres, in SiC, AlN, Si₃N₄ and HfO₂), by up to 3% with a higher cutoff and finer grids (9 centres), and by under 1% when relaxed further (10). In the first two of those tests, weaker couplings changed by up to 11% and 6%. All of those were at the Γ point. For five more centres in smaller cells of InGaZnO₄, In₂O₃ and ZnO, three of them at a mean-value point, the higher cutoff and finer grids changed none by over 4%. In narrower gaps the spin reaches further, and the errors are larger: for Se⁺ in Si, in PBEsol, 512 sites on a mesh changed the nearest Si's coupling by about 20%, and a weaker one by over a factor of two. Each PAW file was tested on a few small radicals or free ions, against all-electron X2C in PySCF in the same functional, with the coupling's operator by our own code. Each isotope below has VASP's error in a for the worst test with s-like spin, and for the worst with pure p or d spin, whose a comes from polarisation alone, where there was such a test. Those errors are percentages of the all-electron HSE06 value, and a positive one lies on the side away from zero. With p or d spin, much of r²SCAN's and PBEsol's difference from HSE06 in a is this error in the core's treatment, so b and the atoms' spins compare the functionals more fairly. The field gradients weren't tested in that way. Quadrupole couplings of B, Zn, Ga, Ge and In may be somewhat off. Searching 61 defects again, with three times the random moves, found a lower state at 7 of their 183 stable charges (4%).", "definitions": "Couplings are for H = S·A·I, with the state's whole spin S, and include the sign of the isotope's magnetic moment. The isotropic part a is the contact term. The axial part b is half of the dipolar principal value of largest size, so an axial tensor has a + 2b along its axis and a − b across it. At g = 2, 28.0 MHz splits a line by 1 mT. Vzz is the electric field gradient's principal value of largest size, and η is |Vxx − Vyy|/|Vzz|. In the methods other than HSE06, b and Vzz are from the principal values whose axes lie nearest to HSE06's. An atom's spin is the net spin, in electrons, of all the space that is nearer to it than to any other atom, so a vacancy's is shared among its neighbours. The parts by angular momentum are those within its PAW sphere, which misses much of a diffuse orbital and can take in some of a neighbour's. Places are in Å from the defect's middle. They and the axes are in the Cartesian frame of the primitive cell below. A small v is a vacancy.", "structure_in_HSE06": {"in_words": "One Ge lies between the sites, with 1 O at 1.93 Å and 1 Y at 2.94 Å. A 6-fold site of Y is empty, 1.31 Å from the Ge. A 4-fold site of O is empty, 1.34 Å from the Ge. The two empty sites are 2.25 Å apart.", "atoms_as_element_x_y_z_spin": ["Ge 0.28 0.05 -0.37 0.62", "O 0.69 1.57 -1.50 0.05", "Y 2.08 0.57 2.27 0.03", "Y -0.72 -1.82 2.25 0.00", "Y 2.13 -2.23 -0.18 0.09", "O -2.38 2.18 -1.81 0.01", "O -2.40 -1.21 1.05 0.04", "O -2.03 2.08 1.53 0.01", "O -2.09 -1.10 -2.36 0.03", "O 0.58 -3.31 1.17 0.00", "O 0.99 -0.97 3.55 0.00", "O 3.49 -0.89 1.21 0.03", "Y 2.00 0.39 -2.97 0.01"]}, "spin_on_all_atoms_by_element": {"HSE06": {"Ge": 0.62, "O": 0.23, "Y": 0.14}, "DD-PBE0": {"Ge": 0.62, "O": 0.23, "Y": 0.14}, "r²SCAN": {"Ge": 0.62, "O": 0.24, "Y": 0.14}, "PBEsol": {"Ge": 0.58, "O": 0.26, "Y": 0.17}}, "isotopes": {"⁷³Ge": {"I": "9/2", "γ/2π_MHz/T": -1.49, "Q_barn": -0.19, "natural_abundance_percent": 7.73, "tests_on_radicals": {"with s-like spin": {"all_electron_a_in_HSE06_MHz": -209, "VASP's_error_percent": {"HSE06": -3, "r²SCAN": -4, "PBEsol": 0}}, "with pure p spin": {"all_electron_a_in_HSE06_MHz": -60.2, "VASP's_error_percent": {"HSE06": -12, "r²SCAN": -18, "PBEsol": 1}}, "VASP's_error_in_b_in_HSE06_percent": -1}}, "⁸⁹Y": {"I": "1/2", "γ/2π_MHz/T": -2.095, "natural_abundance_percent": 100.0, "tests_on_radicals": {"with pure d spin": "none", "with s-like spin": {"all_electron_a_in_HSE06_MHz": -782, "VASP's_error_percent": {"HSE06": 3, "r²SCAN": 4, "PBEsol": 3}}, "VASP's_error_in_b_in_HSE06_percent": 8}}, "¹⁷O": {"I": "5/2", "γ/2π_MHz/T": -5.774, "Q_barn": -0.0256, "natural_abundance_percent": 0.038, "tests_on_radicals": {"with s-like spin": {"all_electron_a_in_HSE06_MHz": -275, "VASP's_error_percent": {"HSE06": 3, "r²SCAN": 15, "PBEsol": 6}}, "with pure p spin": {"all_electron_a_in_HSE06_MHz": -58.8, "VASP's_error_percent": {"HSE06": 5, "r²SCAN": 69, "PBEsol": 19}}, "VASP's_error_in_b_in_HSE06_percent": 2}}}, "about_the_shells": "No symmetry was imposed on the runs. The approximate point group has those of the crystal's operations that keep the nearby atoms within 0.07 Å (0.2 Å in a flexible network, if its bonds match), and the main spins and their couplings within 15%, in HSE06 or on a mesh if one was run. Spins and tensors are averaged over it, since the supercell and its k-point often have less symmetry than the defect. Where they split like nuclei by more than that, the group found is too low. A shell is the nuclei of one element that lie about as far from the defect's middle and whose principal values match within about 5% of the largest, by symmetry or by chance. Its values are their mean, and its place, neighbours and axis are those of one of them. Only the defect's own atoms, those with the most spin and the most strongly coupled are given, and none that lies nearly as close to the defect's image in the next cell. The values are for one frozen structure, whose spin can be gathered on fewer atoms than ESR finds. A real centre that hops or tunnels between like distortions shows their average, and one on another of the host's sites may differ.", "approximate_point_group": "C1", "shells": [{"nucleus": "⁷³Ge", "count": 1, "role": "the defect's own and the one with the most spin in HSE06", "place_Å": "0.28 0.05 -0.37", "neighbours": "1 O at 1.93 Å and 1 Y at 2.94 Å", "spin_on_each_atom": {"HSE06": 0.623, "DD-PBE0": 0.623, "r²SCAN": 0.617, "PBEsol": 0.576}, "spin_in_its_sphere_in_HSE06": {"s": 0.036, "p": 0.29}, "isotropic_a_MHz": {"HSE06": -90.2, "DD-PBE0": -90.2, "r²SCAN": -93.2, "PBEsol": -82.1}, "axial_b_MHz": {"HSE06": -29.8, "DD-PBE0": -29.9, "r²SCAN": -30.3, "PBEsol": -28.1}, "principal_values_in_HSE06_MHz": [-150, -62.2, -58.7], "axis_of_b_in_HSE06": "0.99 -0.14 0.01", "quadrupole_coupling_eQVzz/h_MHz": {"HSE06": 105, "DD-PBE0": 106, "r²SCAN": 107, "PBEsol": 99.8}, "η_in_HSE06": 0.6}, {"nucleus": "⁸⁹Y", "count": 1, "place_Å": "2.13 -2.23 -0.18", "from_the_nearest_atom_with_the_most_spin_Å": 2.94, "neighbours": "5 O at 2.20 to 2.36 Å and 1 Ge at 2.94 Å", "spin_on_each_atom": {"HSE06": 0.089, "DD-PBE0": 0.089, "r²SCAN": 0.088, "PBEsol": 0.095}, "spin_in_its_sphere_in_HSE06": {"s": 0.009, "p": 0.025, "d": 0.049, "f": 0.003}, "isotropic_a_MHz": {"HSE06": -46.4, "DD-PBE0": -46.7, "r²SCAN": -45.3, "PBEsol": -47.0}, "axial_b_MHz": {"HSE06": -3.48, "DD-PBE0": -3.53, "r²SCAN": -3.64, "PBEsol": -3.45}, "principal_values_in_HSE06_MHz": [-53.4, -43.1, -42.8], "axis_of_b_in_HSE06": "-0.50 0.86 -0.02"}, {"nucleus": "¹⁷O", "count": 1, "place_Å": "-2.40 -1.21 1.05", "from_the_nearest_atom_with_the_most_spin_Å": 3.29, "neighbours": "3 Y at 2.15 to 2.23 Å", "spin_on_each_atom": {"HSE06": 0.038, "DD-PBE0": 0.038, "r²SCAN": 0.039, "PBEsol": 0.039}, "spin_in_its_sphere_in_HSE06": {"s": 0.002, "p": 0.019}, "isotropic_a_MHz": {"HSE06": -16.2, "DD-PBE0": -16.4, "r²SCAN": -18.2, "PBEsol": -14.7}, "core's_part_of_a_in_HSE06_MHz": 3.09, "axial_b_MHz": {"HSE06": -3.98, "DD-PBE0": -4.01, "r²SCAN": -4.27, "PBEsol": -3.95}, "principal_values_in_HSE06_MHz": [-24.2, -12.3, -12.2], "axis_of_b_in_HSE06": "0.68 0.50 -0.54", "quadrupole_coupling_eQVzz/h_MHz": {"HSE06": -0.83, "DD-PBE0": -0.83, "r²SCAN": -0.83, "PBEsol": -0.74}, "η_in_HSE06": 0.36}, {"nucleus": "¹⁷O", "count": 1, "place_Å": "0.69 1.57 -1.50", "from_the_nearest_atom_with_the_most_spin_Å": 1.93, "neighbours": "1 Ge at 1.93 Å and 3 Y at 2.23 to 2.34 Å", "spin_on_each_atom": {"HSE06": 0.054, "DD-PBE0": 0.055, "r²SCAN": 0.059, "PBEsol": 0.058}, "spin_in_its_sphere_in_HSE06": {"s": 0.001, "p": 0.031}, "isotropic_a_MHz": {"HSE06": -7.52, "DD-PBE0": -7.76, "r²SCAN": -14.1, "PBEsol": -4.83}, "core's_part_of_a_in_HSE06_MHz": 5.67, "axial_b_MHz": {"HSE06": -7.94, "DD-PBE0": -7.98, "r²SCAN": -7.95, "PBEsol": -8.15}, "principal_values_in_HSE06_MHz": [-23.4, 1.46, -0.61], "axis_of_b_in_HSE06": "1.00 -0.06 0.03", "quadrupole_coupling_eQVzz/h_MHz": {"HSE06": -4.85, "DD-PBE0": -4.85, "r²SCAN": -4.83, "PBEsol": -4.63}, "η_in_HSE06": 0.14}, {"nucleus": "¹⁷O", "count": 1, "place_Å": "-2.09 -1.10 -2.36", "from_the_nearest_atom_with_the_most_spin_Å": 3.3, "neighbours": "3 Y at 2.11 to 2.19 Å", "spin_on_each_atom": {"HSE06": 0.025, "DD-PBE0": 0.025, "r²SCAN": 0.027, "PBEsol": 0.027}, "spin_in_its_sphere_in_HSE06": {"s": 0.001, "p": 0.013}, "isotropic_a_MHz": {"HSE06": -10.3, "DD-PBE0": -10.3, "r²SCAN": -12.0, "PBEsol": -9.13}, "core's_part_of_a_in_HSE06_MHz": 2.02, "axial_b_MHz": {"HSE06": -2.68, "DD-PBE0": -2.68, "r²SCAN": -3.06, "PBEsol": -2.79}, "principal_values_in_HSE06_MHz": [-15.6, -7.62, -7.54], "axis_of_b_in_HSE06": "0.58 0.41 0.70", "quadrupole_coupling_eQVzz/h_MHz": {"HSE06": 1.07, "DD-PBE0": 1.1, "r²SCAN": 1.23, "PBEsol": 1.17}, "η_in_HSE06": 0.56}, {"nucleus": "¹⁷O", "count": 1, "place_Å": "3.25 -1.08 -1.68", "from_the_nearest_atom_with_the_most_spin_Å": 3.43, "neighbours": "4 Y at 2.19 to 2.32 Å", "spin_on_each_atom": {"HSE06": 0.033, "DD-PBE0": 0.033, "r²SCAN": 0.033, "PBEsol": 0.033}, "spin_in_its_sphere_in_HSE06": {"s": 0.001, "p": 0.01}, "isotropic_a_MHz": {"HSE06": -10.1, "DD-PBE0": -10.2, "r²SCAN": -11.4, "PBEsol": -9.07}, "core's_part_of_a_in_HSE06_MHz": 1.67, "axial_b_MHz": {"HSE06": -2.44, "DD-PBE0": -2.49, "r²SCAN": -2.82, "PBEsol": -2.34}, "principal_values_in_HSE06_MHz": [-14.9, -7.72, -7.52], "axis_of_b_in_HSE06": "0.79 -0.44 -0.43", "quadrupole_coupling_eQVzz/h_MHz": {"HSE06": -0.86, "DD-PBE0": -0.87, "r²SCAN": -0.91, "PBEsol": -0.84}, "η_in_HSE06": 0.63}, {"nucleus": "¹⁷O", "count": 1, "place_Å": "3.49 -0.89 1.21", "from_the_nearest_atom_with_the_most_spin_Å": 3.7, "neighbours": "4 Y at 2.27 to 2.36 Å", "spin_on_each_atom": {"HSE06": 0.034, "DD-PBE0": 0.034, "r²SCAN": 0.035, "PBEsol": 0.036}, "spin_in_its_sphere_in_HSE06": {"s": 0.001, "p": 0.011}, "isotropic_a_MHz": {"HSE06": -8.15, "DD-PBE0": -8.32, "r²SCAN": -9.62, "PBEsol": -6.81}, "core's_part_of_a_in_HSE06_MHz": 1.89, "axial_b_MHz": {"HSE06": -2.65, "DD-PBE0": -2.68, "r²SCAN": -3.09, "PBEsol": -2.71}, "principal_values_in_HSE06_MHz": [-13.5, -5.58, -5.43], "axis_of_b_in_HSE06": "0.85 -0.32 0.41", "quadrupole_coupling_eQVzz/h_MHz": {"HSE06": 0.77, "DD-PBE0": 0.78, "r²SCAN": 0.86, "PBEsol": 0.79}, "η_in_HSE06": 0.88}, {"nucleus": "⁸⁹Y", "count": 1, "place_Å": "2.08 0.57 2.27", "from_the_nearest_atom_with_the_most_spin_Å": 3.24, "neighbours": "5 O at 2.23 to 2.29 Å", "spin_on_each_atom": {"HSE06": 0.034, "DD-PBE0": 0.034, "r²SCAN": 0.033, "PBEsol": 0.037}, "spin_in_its_sphere_in_HSE06": {"s": 0.002, "p": 0.009, "d": 0.014, "f": 0.002}, "isotropic_a_MHz": {"HSE06": -9.36, "DD-PBE0": -9.57, "r²SCAN": -8.47, "PBEsol": -9.27}, "axial_b_MHz": {"HSE06": -1.54, "DD-PBE0": -1.56, "r²SCAN": -1.69, "PBEsol": -1.63}, "principal_values_in_HSE06_MHz": [-12.5, -7.83, -7.81], "axis_of_b_in_HSE06": "0.40 0.35 0.85"}], "agreement_between_methods": {"about": "Each is against HSE06. The overlap is 1 − Σ|s − s′|/Σ(|s| + |s′|) over all atoms, and is 1 where their spins are the same. The counts and the mean are over the shells above that have a principal value of 5 MHz or more in HSE06, and the mean is of the changes' sizes, in the principal value whose axis lies nearest to that of HSE06's largest. DD-PBE0 has nearly HSE06's share of exact exchange in this host, so their agreement is little test.", "DD-PBE0": {"overlap_of_the_atoms'_spins": 1.0, "shells_with_the_same_sign_of_a": "8 of 8", "same_strongest_shell": true, "mean_change_in_the_largest_principal_value_percent": 1}, "r²SCAN": {"overlap_of_the_atoms'_spins": 0.99, "shells_with_the_same_sign_of_a": "8 of 8", "same_strongest_shell": true, "mean_change_in_the_largest_principal_value_percent": 12}, "PBEsol": {"overlap_of_the_atoms'_spins": 0.95, "shells_with_the_same_sign_of_a": "8 of 8", "same_strongest_shell": true, "mean_change_in_the_largest_principal_value_percent": 6}}, "host_crystal": {"space_group": "Ia-3", "primitive_cell_Å": ["5.3045 5.3045 5.3045", "5.3045 -5.3045 -5.3045", "-5.3045 5.3045 -5.3045"], "supercell_matrix": [[-1, 1, 0], [0, -1, 1], [1, 2, 1]], "nearest_image_Å": 15}, "run_times": ["a rough start in PBEsol or PBEsol+U, an HSE06 relaxation, and the couplings in HSE06 and then in the three other methods, in VASP (159 atoms): 5,511 s on 32 vCPUs (AMD EPYC)."]}